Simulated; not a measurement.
{"formula": "SrS", "space_group": "Fm-3m", "property": "point defect", "of": {"defect": "Li on Sr's site"}, "method": {"name": "r²SCAN+rVV10 supercell at one k-point, searched from several starting structures in PBEsol, corrected for its size, and set against HSE06's band edges", "program": "VASP 6.6.1, with our DFT code for the band edges and the permittivity, and pydefect 0.10.1 for the correction", "known_error": "Twenty-four acceptors' levels were 0.26 eV from measured ones on average, and mostly too deep, and localised holes were up to 0.8 eV too deep; formation energies were 0.5 eV off for Schottky and Frenkel pairs, nearly all in halides, and a like calculation of neutral oxygen vacancies was 0.8 eV off."}, "notes": ["Charges from +1 to −1 were calculated, in a supercell of 54 atoms whose images lie 12.8 Å apart. There, at one mean-value k-point, away from Γ, VASP relaxed ten defect structures with PBEsol, and then, with r²SCAN+rVV10, the best at each charge that the defect held. A relaxation stops, often at its first step in the second functional, once it is predicted to gain under 4 meV more in the first or 8 meV in the second, and that gain is counted. One that runs out of steps may have up to 50 meV left. The size correction (after Kumagai and Oba) uses a static permittivity of 10.2.", "This Li has no valence electron left to give once the defect's charge is −1, so at +1 the further holes are on the host's atoms. Only the nearest neighbours are listed, so longer bonds may be left out. HSE06 often makes so wide a gap too narrow, by a few tenths of an eV or, in the widest, by over 2 eV, so levels may lie further from one edge or both than is given, and one just inside the true gap may be missed. The edges' error also passes into the formation energies of charged states, and of those with a shallow or localised carrier.", "The remaining notes are on the crystal's structure and ground state.", "The gap in r²SCAN+rVV10 is typically 20 to 30% too narrow, by our tests."], "caution": "Some of these results are doubtful; see the notes after them.", "values": {"host_band_gap_eV": 3.45, "stable_charges": [1, 0, -1], "transition_levels": [{"charges": "+1/0", "above_valence_band_eV": null, "below_conduction_band_eV": null}, {"charges": "0/-1", "above_valence_band_eV": 0.63, "below_conduction_band_eV": 2.81, "kind": "hole localised at the defect"}], "formation_energy_with_fermi_level_at_valence_band_top_eV": {"+1": 1.63, "0": 1.66, "-1": 2.29}, "formation_energy_with_fermi_level_in_mid_gap_eV": 0.57, "growth_for_these_energies": {"favours_the_defect": "most", "chemical_potentials_from_elements_at_0_K_eV": {"Li": -2.27, "Sr": -4.98}, "in_equilibrium_with": ["elemental S", "solid Li₂S from the Materials Project"]}, "unpaired_electrons": {"+1": 0, "0": 1, "-1": 0}, "capture_of_a_carrier": {"charge_before": 0, "captures": "electron", "zero_phonon_line_eV": 2.81, "relaxation_energy_eV": 0.55, "mean_phonon_energy_meV": 26, "huang_rhys_factor": 21.3, "classical_barrier_to_nonradiative_capture_eV": 2.32, "emission_peak_if_radiative_eV": 2.26, "emission_width_at_300_K_eV": 0.41}}, "structure": {"cell": {"a": 6.016}, "sites": [["Sr", "4a", 0, 0, 0], ["S", "4b", 0.5, 0.5, 0.5]], "relaxed_in": "r²SCAN+rVV10", "starting_structure": "a measured one from the Crystallography Open Database"}, "ground_state": {"method": "r²SCAN+rVV10", "program": "our DFT code", "energy_above_hull_meV_per_atom": 0, "magnetic_order": "none"}, "notes_on_the_results": {"notes": ["Aligned by the mean electrostatic potential, HSE06's valence-band top lies 0.40 eV below r²SCAN+rVV10's, and its conduction-band bottom 0.22 eV above r²SCAN+rVV10's, whose gap is 2.82 eV with the supercell's settings. Unless it is said below, a deep level stays put while those edges move, so its depth changes by that edge's shift.", "The level (+1/0) isn't settled, since if the localised hole comes out too deep, it comes out too near the valence band. The crossing (+1/−1) doesn't depend on that, and lies 0.33 eV above the valence-band top. At the level (0/−1) the hole is localised on a single S (one with 5 Sr neighbours). Its energy is taken from the orbital that it empties, in the distorted cell with that orbital filled, since r²SCAN would spread it out, and moves with the valence-band top from r²SCAN to HSE06.", "At a charge of −1, it has 6 S at 2.90 to 3.14 Å, where Sr had 6 S at 3.01 Å. At a charge of +1, it has 6 S at 2.59 to 3.19 Å, where Sr had 6 S at 3.01 Å, and lies 0.6 Å off the site, and 2 S atoms have moved 1.1 Å towards the defect's site, and two S have formed a bond of 2.13 Å. At a charge of 0 the defect has the localised hole. 68% of its orbital is on one S, with 8% on another S nearby. The first S's 5 bonds to Sr, of 2.98 Å, lengthen by 0.08 Å. Farther out, one Li at 2.93 Å moves most, by 0.56 Å outwards.", "At a charge of 0 the defect can capture an electron from the conduction-band bottom, which frees 2.81 eV. The atoms then move, by 2.6 amu^½ Å in mass-weighted distance, and give 0.55 eV to phonons, so the emission peaks at 2.26 eV. Of that relaxation, 0.24 eV is the correction for the cell's size, mostly for the ions' polarisation beyond it. The motion and its forces are only those within the cell. By the forces that set off that motion, the phonons' mean energy is 26 meV, and so the Huang–Rhys factor is 21. That makes the band 0.28 eV wide at half its height in the cold, and 0.41 eV at 300 K. The two states' parabolas cross 2.3 eV up, which is the classical barrier to capture without light. Any error in HSE06's gap passes into these energies. Stiff modes rule the phonons' mean energy, so the Huang–Rhys factor is a lower bound. In our tests in GaN, this method's emission peaks were 0.15 to 0.9 eV too low.", "These numbers aren't settled, and are only for information. Counted from the valence-band top, the runs put the level (+1/0) at 0.03 eV.", "With the Fermi level less than 1.16 eV below the conduction-band bottom its energy is below zero, so it would form until it had pushed the Fermi level back."]}, "run_times": {"this_property": ["Our DFT code, r²SCAN single point, 2 runs (2 atoms): 4 s (9×9×9 k-mesh) and 6 s (6×6×6 k-mesh) on 4 vCPUs (AMD EPYC).", "Our DFT code, r²SCAN single point with band energies, 3 runs (2 atoms): from 4 s (6×6×6 k-mesh, bands at 46 k-points) to 4 s (7×7×7 k-mesh, bands at 4 k-points) on 4 vCPUs (AMD EPYC), summing to 12 s.", "Our DFT code, HSE06 single point (2 atoms, 6×6×6 k-mesh): 4 s on 16 vCPUs (AMD EPYC).", "Our DFT code, r²SCAN DFPT Γ-point phonons, permittivity and Born charges with their ground state (2 atoms, 6×6×6 k-mesh, further k-points of its own for the field's response): 7 s on 4 vCPUs (AMD EPYC).", "pydefect, finite-size charge corrections, 13 runs: 2 to 3 s each on 4 vCPUs (AMD EPYC), summing to 31 s.", "Its runs, timed or not, include those on the perfect crystal, and any on an element, but not those behind its hull of competing phases."]}}